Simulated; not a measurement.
{"formula": "ZrPt9Sn2", "space_group": "P4/mmm", "property": "plasma frequency and Fermi velocity", "method": {"name": "r²SCAN", "program": "The DFT code and BoltzTraP2 26.3.1", "known_error": "In our tests on 28 metals, its plasma frequencies missed the measured ones by 13% in the median and were mostly too high, most of all in the magnets Fe and FeSn, at 1.7 and 2.6 times the measured."}, "notes": ["BoltzTraP2 interpolated the bands from 115 irreducible k-points. The sums over the Fermi surface are at 300 K, without spin–orbit coupling. The plasma frequency is Drude's, unscreened. All electrons are taken to have one mean free path λ, which isn't calculated. Correlations that make electrons heavier are left out."], "structure": {"cell": {"a": 4.022, "c": 12.093}, "sites": [["Zr", "1a", 0, 0, 0], ["Pt", "1c", 0.5, 0.5, 0], ["Pt", "2e", 0, 0.5, 0.5], ["Pt", "2h", 0.5, 0.5, 0.333], ["Pt", "4i", 0, 0.5, 0.1638], ["Sn", "2g", 0, 0, 0.3335]], "relaxed_in": "r²SCAN", "starting_structure": "a calculated one from the Alexandria database"}, "values": {"plasma_frequency_eV": 1.99, "rms_fermi_velocity_1e5_m_per_s": 2.98, "resistivity_times_mean_free_path_1e-16_ohm_m2": 39.5, "lowest_plasma_frequency_eV": 1.73, "highest_plasma_frequency_eV": 2.11, "resistivity_times_mean_free_path_along_best_axis_1e-16_ohm_m2": 35.6, "resistivity_times_mean_free_path_along_worst_axis_1e-16_ohm_m2": 50.4}, "ground_state": {"method": "r²SCAN", "program": "dft", "energy_above_hull_meV_per_atom": 0, "magnetic_order": "none"}, "notes_on_the_results": {"notes": ["The plasma frequency is 2.11 eV in the ab plane and 1.73 along c, with a root mean square of 1.99. On their own k-mesh, these sums have 0.28 states per eV and atom at the Fermi level.", "The resistivity times λ is 35.6 × 10⁻¹⁶ Ω m² in the ab plane and 50.4 along c, with a harmonic mean of 39.5."]}, "run_times": {"this_property": ["r²SCAN single point with band energies (12 atoms, 256 k-points, bands at 50 k-points): 28 s on 4 vCPUs (AMD EPYC).", "r²SCAN single point with band energies, 2 runs (12 atoms, 256 k-points): 11 s (bands at 115 k-points) and 27 s (bands at 320 k-points) on 16 vCPUs (AMD EPYC).", "BoltzTraP2, band interpolation and Boltzmann transport, 2 runs (12 atoms, 10 bands): 3 s (50 irreducible k-points) and 3 s (115 irreducible k-points) on 4 vCPUs (AMD EPYC).", "Together these used 12 vCPU-minutes."]}}